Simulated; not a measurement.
{"formula": "AgNpO4", "space_group": "P2_1/c", "property": "refractive index and optical absorption", "method": {"name": "r²SCAN by independent particles, moved to HSE06's gap, without excitons, local fields, phonons or spin–orbit coupling", "program": "dft", "known_error": "In our tests on 54 crystals with direct gaps over 1.2 eV, it missed the refractive index measured below the gap by 3% on average, while Abbe numbers were about a quarter too high, and absorption near the edge was often only half the measured."}, "notes": ["The onsets share the error of HSE06's gap. In our three tests on gaps that end in an empty f level, HSE06 without spin–orbit coupling lay 0 to 1.1 eV above the measured optical gap.", "Coordinates of k are in the reciprocal axes of the conventional cell.", "The remaining notes are on the crystal's structure and ground state.", "Where empty 5f levels set the gap, that in r²SCAN can be far narrower than a hybrid functional's, and we haven't tested it against measurement.", "With spin–orbit coupling a gap in r²SCAN is usually too narrow, so it needn't be nearer the real one than the gap without."], "caution": "Some of these results are doubtful; see the notes after them.", "values": {"refractive_index_at_long_wavelengths": 2.46, "electronic_permittivity": 6.06, "refractive_index_at_589_nm": 2.95, "refractive_index_at_589_nm_by_polarisation": {"at 32° from a": 2.61, "along b": 2.64, "at 51° from c": 3.52}, "birefringence_at_long_wavelengths": 0.478, "birefringence_at_589_nm": 0.918, "abbe_number": null, "onset_of_direct_absorption_at_1_per_μm_eV": 2.08, "onset_above_band_gap_eV": 0.11, "onset_of_direct_absorption_at_10_per_μm_eV": 2.4, "direct_absorption_at_589_nm_per_μm": 1.4, "efficiency_of_an_ideal_solar_cell_0.5_μm_thick_by_direct_absorption_percent": 18.2}, "structure": {"cell": {"a": 5.855, "b": 5.349, "c": 6.024, "beta": 108.16}, "sites": [["Ag", "2a", 0, 0, 0], ["Np", "2d", 0.5, 0, 0.5], ["O", "4e", 0.209, 0.1603, 0.4342], ["O", "4e", 0.3695, 0.6977, 0.7081]], "relaxed_in": "r²SCAN", "starting_structure": "a calculated one from the Alexandria database"}, "ground_state": {"method": "r²SCAN", "program": "dft", "energy_above_hull_meV_per_atom": 29, "magnetic_order": "none"}, "notes_on_the_results": {"notes": ["Every transition is moved up by 1.49 eV, which makes the least direct gap 2.04 eV, as in HSE06. The band gap in HSE06 is 1.98 eV, and without phonons nothing is absorbed between the two.", "The transition across r²SCAN's least direct gap, at a point near k = (0.32, 0, −0.58), is forbidden or nearly so: its Kane energy 2|p|²/m is under 0.01 eV. No transition at that point up to 3.0 eV higher has a mean Kane energy of 1 eV.", "Some polarisation reaches 1 per μm at 2.07 eV, and at 2.37 eV all of them do, a spread of 0.31 eV. The first polarisation lies at 35° from c and the last at 9° from a, 83° apart. In between, the strongest absorption falls back to 1.1 per μm, at 2.33 eV.", "Up to 9 eV, the mean ε₂, smoothed by 0.1 eV, has 5 peaks, of which the lowest in energy and the most prominent are 6.5 at 2.8 eV, 4.2 at 3.8 eV, 4.7 at 6.3 eV and 4.8 at 8.2 eV.", "Light of 589 nm lies above the direct gap, so the index there is the real part of a complex one, which we haven't tested and which can change fast with the wavelength. The mean index rises by 0.4193 from 656 to 486 nm, for an Abbe number of 4.7, which doesn't count, since the crystal absorbs at or near those wavelengths.", "Sunlight (AM1.5G) offers 15.1 mA/cm² above the band gap of 1.98 eV, of which a film 500 nm thick on a mirror, with no reflection at its front, absorbs 11.9 by direct transitions. With only the radiative loss of a perfect absorber with that gap, a film's efficiency would be 18.2%. That is as uncertain as the absorption near the edge.", "The shift exceeds the gap that it corrects, so the strength of the absorption near the edge is uncertain. With an empty 5f shell, the real absorption can begin far under HSE06's gap. UO₃'s begins about 1 eV under it (Wei et al., Chem. Sci. 16, 6744, 2025), and uranyl salts absorb from 2.5 eV (Skrodzki et al., Sci. Rep. 8, 11629, 2018), though our HSE06 gives UO₂F₂ a gap of 5.0 eV. If p, d or f levels of Np form a band edge, spin–orbit coupling mixes them, which can brighten a weak or forbidden transition, though not one that parity forbids, and can shrink the spread between polarisations. r²SCAN misplaces the f levels of Np, so the transitions from or to them are unreliable.", "Spin–orbit coupling, which is left out, narrows the least direct gap by 0.40 eV, and may move the onsets by as much. The absorption at 589 nm could then be much stronger. A solar cell's efficiency could be far from this one."]}, "run_times": {"this_property": ["HSE06 single point with band energies (12 atoms, 90 k-points, bands at 8 k-points): 3.1 min on 16 vCPUs (AMD EPYC).", "r²SCAN single point with independent-particle optics, 2 runs (12 atoms, 200 k-points): 36 s (1 k-point for the optics, 41 empty bands) and 10 min (63 empty bands, k·p interpolation between the k-points) on 4 vCPUs (AMD EPYC).", "Together these used 93 vCPU-minutes."]}}